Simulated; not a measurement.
{"formula": "In2SbTe", "space_group": "P4/mmm", "property": "electric field gradients and quadrupole couplings", "method": {"name": "r²SCAN+rVV10", "program": "dft", "known_error": "In our tests on 74 crystals, 83 quadrupole couplings of various elements lay typically 10% from the measured ones, and within 25% four times in five, though small ones can be far off."}, "notes": ["Spin–orbit coupling is left out, which can move the gradients at and beside In, Sb and Te. In our tests it moved some heavy elements' by next to nothing, and Bi's in Bi₂Se₃ by over half."], "caution": "Some of these results are doubtful; see the notes after them.", "structure": {"cell": {"a": 4.324, "c": 6.1}, "sites": [["In", "1a", 0, 0, 0], ["In", "1d", 0.5, 0.5, 0.5], ["Sb", "1b", 0, 0, 0.5], ["Te", "1c", 0.5, 0.5, 0]], "relaxed_in": "r²SCAN+rVV10", "starting_structure": "a calculated one from the Alexandria database"}, "values": {"sites": null}, "ground_state": {"method": "r²SCAN+rVV10", "program": "dft", "energy_above_hull_meV_per_atom": 67, "magnetic_order": "none"}, "notes_on_the_results": {"notes": ["The gradients are for atoms at rest. Vzz is the tensor's principal value of largest size, in 10²¹ V/m², and η its asymmetry. C_Q is the size of eQVzz/h, for ¹²¹Sb, which has spin 5/2 and Q = −543 mb (Stone, IAEA, INDC(NDS)-0833, 2021). A site's number counts its element's sites in the structure's order. None is given as a value, since a gradient at Sb didn't settle.", "The gradient at Sb didn't settle, since its Vzz of about +1.55 changes by 0.67 on a coarser mesh of k-points.", "Vzz at other sites: In1 −6.10, In2 +6.31, Te −1.04. Vzz at Te is unsure, since it changes much with the k-points.", "At another element's site that isn't called unsure, a coarser mesh of k-points may change the gradient by up to a quarter, or by 0.04 × 10²¹ V/m² where it is small."]}, "run_times": {"this_property": ["r²SCAN+rVV10 single point with electric field gradients, 2 runs (4 atoms): 8 s (3,528 k-points) and 9 s (8,424 k-points) on 16 vCPUs (AMD EPYC)."]}}